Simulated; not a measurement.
{"formula": "Cu2InAlSe3S", "space_group": "P1", "property": "Seebeck coefficient against doping and temperature", "of": {"carriers": "electrons"}, "method": {"name": "Boltzmann equation at a constant relaxation time, on HSE06's bands with spin–orbit coupling, as our own script fitted them to its levels and r²SCAN's", "program": "The DFT code and BoltzTraP2 26.3.1", "known_error": "In our tests on 16 doped crystals with gaps under 1 eV in r²SCAN, it missed 66 measured coefficients by 20 μV/K in the median, and nine in ten by under 70."}, "notes": ["BoltzTraP2 interpolated the bands from 682 k-points that symmetry leaves distinct, and misses further points near the edges by about 1 meV.", "Each mass is that of one parabolic band with as many electrons and the same conductivity or Seebeck coefficient.", "The values without an axis are for grains of all orientations side by side. In so low a symmetry the axes are the conductivity's principal ones, which are found anew at each doping and temperature.", "While one sign of carrier conducts, the coefficient depends on how the relaxation time changes with energy, and not on its length. The second set of values has scattering in proportion to the density of states, which in doped crystals missed measurements by more, nearly always falling short, and sometimes had the wrong sign.", "The highest power factor is sought among the dopings of 10¹⁷ to 10²¹ per cm³ that give the coefficient the carriers' own sign, and leave the Fermi level within 0.5 eV of the gap.", "Doping only moves the Fermi level in the static crystal's bands, which is crude at 10²¹ per cm³. Phonon drag and polarons are left out, and whether the crystal can be so doped or so heated isn't calculated.", "The remaining notes are on the crystal's structure and ground state.", "r²SCAN puts Cu's and Ag's filled d levels too high, so such a compound's gap is typically 0.6 to 1.1 eV too narrow, and can close."], "caution": "Some of these results are doubtful; see the notes after them.", "values": {"net_doping_per_cm3": [1e+18, 1e+19, 1e+20, 1e+21], "seebeck_coefficient_microvolt_per_K": {"300 K": [-259, -97, -27, null], "600 K": [-350, -167, -53, null], "900 K": [-407, -218, -81, null]}, "seebeck_coefficient_with_scattering_by_density_of_states_microvolt_per_K": {"300 K": [-209, -60, -6, null], "600 K": [-293, -115, -13, null], "900 K": [-344, -157, -24, null]}, "seebeck_coefficient_by_axis_microvolt_per_K": {"best conducting": {"300 K": [-259, -97, -27, null], "600 K": [-350, -168, -54, null], "900 K": [-407, -219, -82, null]}, "second": {"300 K": [-259, -97, -27, null], "600 K": [-350, -168, -54, null], "900 K": [-407, -218, -83, null]}, "third": {"300 K": [-259, -97, -26, null], "600 K": [-349, -167, -52, null], "900 K": [-406, -217, -78, null]}}, "conductivity_over_relaxation_time_1e18_per_ohm_m_s": {"300 K": [0.17, 1.6, 11, null], "600 K": [0.15, 1.5, 11, null], "900 K": [0.14, 1.4, 10, null]}, "conductivity_over_relaxation_time_by_axis_1e18_per_ohm_m_s": {"best conducting": {"300 K": [0.18, 1.7, 12, null], "600 K": [0.17, 1.6, 12, null], "900 K": [0.15, 1.5, 11, null]}, "second": {"300 K": [0.17, 1.6, 11, null], "600 K": [0.16, 1.5, 11, null], "900 K": [0.15, 1.4, 11, null]}, "third": {"300 K": [0.15, 1.4, 9.9, null], "600 K": [0.14, 1.3, 9.6, null], "900 K": [0.13, 1.2, 9.2, null]}}, "undoped_seebeck_coefficient_microvolt_per_K": {"900 K": -592}, "undoped_seebeck_coefficient_with_scattering_by_density_of_states_microvolt_per_K": {"900 K": -853}, "undoped_seebeck_coefficient_by_axis_microvolt_per_K": {"best conducting": {"900 K": -584}, "second": {"900 K": -599}, "third": {"900 K": -594}}, "undoped_conductivity_over_relaxation_time_1e18_per_ohm_m_s": {"900 K": 0.0004}, "undoped_conductivity_over_relaxation_time_by_axis_1e18_per_ohm_m_s": {"best conducting": {"900 K": 0.00043}, "second": {"900 K": 0.00041}, "third": {"900 K": 0.00037}}, "undoped_carriers_of_each_sign_per_cm3": {"900 K": 2400000000000000.0}, "fermi_level_above_the_conduction_band_bottom_eV": {"300 K": [-0.01, 0.1, 0.39, null], "600 K": [-0.08, 0.07, 0.38, null], "900 K": [-0.17, 0.03, 0.36, null]}, "conductivity_mass_in_electron_masses": {"300 K": [0.17, 0.18, 0.25, null], "600 K": [0.18, 0.19, 0.26, null], "900 K": [0.2, 0.21, 0.27, null]}, "seebeck_mass_in_electron_masses": {"300 K": [0.16, 0.16, 0.19, null], "600 K": [0.16, 0.17, 0.19, null], "900 K": [0.17, 0.17, 0.2, null]}, "highest_power_factor_over_relaxation_time_1e10_W_per_m_K2_s": {"300 K": 1.6, "600 K": 4.2, "900 K": 7.6}, "doping_at_that_power_factor_per_cm3": {"300 K": 5e+18, "600 K": 2e+19, "900 K": 3e+19}, "seebeck_coefficient_at_that_power_factor_microvolt_per_K": {"300 K": -138, "600 K": -137, "900 K": -136}, "gap_of_these_bands_eV": 1.55}, "structure": {"cell": {"a": 5.62, "b": 5.626, "c": 6.855, "alpha": 113.94, "beta": 113.94, "gamma": 90.16}, "sites": [["Cu", "1a", 0, 0, 0], ["Cu", "1a", 0.2374, 0.7029, 0.472], ["In", "1a", 0.7251, 0.2295, 0.4848], ["Al", "1a", 0.4758, 0.473, 0.9921], ["Se", "1a", 0.1289, 0.624, 0.7517], ["Se", "1a", 0.5946, 0.0918, 0.7514], ["Se", "1a", 0.8626, 0.8275, 0.2236], ["S", "1a", 0.3441, 0.3604, 0.2231]], "relaxed_in": "r²SCAN", "starting_structure": "a calculated one from the Open Quantum Materials Database"}, "ground_state": {"method": "r²SCAN", "program": "dft", "energy_above_hull_meV_per_atom": 24, "magnetic_order": "none"}, "notes_on_the_results": {"notes": ["The bands are r²SCAN's, corrected by a fit to HSE06's own levels at 56 k-points. Near the edges the fit misses a point that is left out of it by about 8 meV, on average.", "The bands have a gap of 1.55 eV, against a gap of 0.79 eV in r²SCAN with spin–orbit coupling.", "Within 0.3 eV of their bottom, the conduction bands have minima at Γ (one valley).", "The undoped values hang on the gap, and the coefficient above all on the assumption that electrons and holes have the same relaxation time. At 900 K they hold only for a perfect crystal, since a real one's defects can outnumber so few carriers. At 900 K the coefficient can be tens of μV/K off, since the sums count no state over 18 kT from the Fermi level. At 300 and 600 K the gap is too wide for the sums to give them.", "A null Seebeck coefficient at one doping is where the Fermi level would lie over 0.5 eV beyond the gap, which wasn't calculated."]}, "run_times": {"this_property": ["r²SCAN+SOC single point with band energies, 10 runs (8 atoms, 120 k-points): from 33 s (bands at 14 k-points) to 61 s (bands at 115 k-points) on 16 vCPUs (AMD EPYC), summing to 8.2 min.", "Gaussian-process model of a hybrid's correction to the bands, 4 runs: 5 to 7 s each on 4 vCPUs (AMD EPYC), summing to 23 s.", "HSE06+SOC single point with band energies, 3 runs (8 atoms, 3×3×3 k-mesh, light settings): from 2.4 min (bands at 12 k-points) to 3.8 min (bands at 18 k-points) on 16 vCPUs (AMD EPYC), summing to 9.3 min.", "BoltzTraP2, band interpolation and Boltzmann transport (8 atoms, 10 bands, 682 irreducible k-points): 14 s on 4 vCPUs (AMD EPYC).", "BoltzTraP2, band interpolation and search for valleys (8 atoms, 10 bands, 682 irreducible k-points): 10 s on 4 vCPUs (AMD EPYC).", "Together these used 4.7 vCPU-hours."]}}